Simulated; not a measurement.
{"material": "amorphous SiO₂/largely crystalline HfO₂ with an oxide layer of 75% Na and 25% Tb", "family": "dipole layers between amorphous silica and largely crystalline hafnia", "design": {"dopant": "Na", "codopant": "Tb", "share": 25}, "added_cations_1e14_per_cm2": {"Na": 5.44, "Tb": 1.81}, "method": "Learned potentials made this structure. NEP89 quenched the two films, and PET-MAD relaxed them, and then, with every mass set to 25 u, melted the middle of the stack at 5000 K, held it at 3200 K for 4.5 ps, cooled it to 1400 K in 9 ps and then to 100 K, and relaxed it. r²SCAN in our DFT code at 500 eV (PAW, Γ point, dipole correction) then relaxed it for up to 12 steps, towards 0.12 eV/Å. Atoms tagged 0 stayed where the potentials put them, and those tagged 2 moved as one body. The undoped stacks' and crystalline oxides' values were calculated beforehand in our DFT code, with the same PAW files. A threshold shift is the vacuum step of a blank, which is the same stack with a layer of HfO₂, less this stack's. The learned potential is poor for open 4f shells, so it melted Y in place of Tb, and only the DFT relaxation tells the two apart. There Tb is trivalent, with its 4f electrons held in the core, so their levels are left out of the gap.", "check_against_measurements": "This method missed its check: for six elements, differences between mean shifts were 0.32 V off, where 0.25 was allowed and predicting no change gives 0.44. That supports a large change's direction, and not its size. The other quantities are unchecked. No measured shift was compared for Na. No measured shift was compared for Tb.", "limits": "There is no silicon channel, gate metal or fixed charge, and the layer was put at the interface by hand. The potentials have no explicit long-range electrostatics. PET-MAD's energies favour large dipoles more than r²SCAN's do, so it probably exaggerates differences between layers. The slab's free faces can set its gap. The melt's height is fixed by an assumed volume for each oxide, which the added thickness mostly repeats.", "note": "This is one small glass. Its step scatters from glass to glass by 0.6 to 1.2 V, depending on the layer, so only the mean of many is a prediction. A state's shares are as our DFT code divides it among the atoms, and another division would give other shares.", "caution": "Some of these results are doubtful; see the notes after them.", "zero_of_the_shifts": "The blank only adds HfO₂ to HfO₂, which should shift nothing, yet its vacuum step lies 0.26 ± 0.05 V from that of the stack with no layer, for an unknown cause. So the zero of these shifts is unsure by about that much, and those from the blank were mostly more negative than the measured ones.", "threshold_shift_of_all_cells_V": {"mean": -1.317, "standard_error": 0.083, "cells": 126, "mean_from_the_stack_with_no_layer": -1.059}, "r2SCAN": {"vacuum_step_hafnia_less_silica_eV": 0.787, "slab_gap_eV": 2.95, "highest_filled_state_shares": {"Si": 0.0, "O": 0.91, "Hf": 0.06, "Na": 0.03, "Tb": 0.0}, "lowest_empty_state_shares": {"Si": 0.26, "O": 0.66, "Hf": 0.0, "Na": 0.08, "Tb": 0.01}, "threshold_shift_V": -2.879, "largest_force_left_eV_per_angstrom": 0.101, "dopants": {"Na": {"effective_coordination_number": 3.56, "oxygen_bond_angstrom": 2.334, "share_of_its_oxygens_on_Si": 0.62, "share_of_its_oxygens_on_Hf": 0.43}, "Tb": {"effective_coordination_number": 4.4, "oxygen_bond_angstrom": 2.227, "share_of_its_oxygens_on_Si": 0.56, "share_of_its_oxygens_on_Hf": 0.56}}, "Si_O_Si_bridges": 44, "oxygens_on_one_Si": 8, "O_O_bonds": 0}, "structure_from_the_learned_potentials": {"cell_angstrom": [10.5, 10.5, 29.0], "elements": "Si O Si Si Si O O O O Si O O Si O O O O O Si O O Si O O Si Si O Si O Si O O O O Si O O Si O Si O O O Si Si O Si Si Si O Si O O O Si O O O O O O O O Si O O O O O Si O O O Hf Hf Hf Hf Hf Hf O Hf O Hf O O O O O Hf Hf O O O O Hf O O O Hf O O O O O Hf O O O O Hf Hf Hf Hf O O O O O O O O Hf O Hf O O O Hf O O O O Hf O O O O Hf O Hf O O Hf O Na Na Na O O Tb O Na Na O O Na O Tb", "tags": "11110110001110111110001100100110001001000111100100111100011001000011011112122121111121212221122221111212121121221211221111211221112211222222122211111111111111", "positions_angstrom": [[1.108, 1.2, 13.176], [8.857, 1.699, 16.124], [6.755, 7.82, 11.684], [2.222, 7.232, 9.857], [8.864, 7.868, 6.646], [0.035, 1.893, 12.146], [1.423, 6.158, 10.626], [5.533, 2.681, 6.983], [7.373, 4.471, 6.343], [2.384, 2.802, 9.198], [0.192, 0.96, 14.498], [9.247, 3.797, 10.641], [5.162, 5.233, 12.082], [10.433, 10.126, 8.874], [5.017, 10.289, 10.729], [8.837, 1.231, 10.099], [8.346, 7.859, 11.15], [3.416, 1.78, 9.987], [7.801, 7.357, 9.624], [9.747, 3.645, 5.694], [7.304, 3.575, 8.787], [9.928, 2.061, 6.074], [6.191, 6.486, 12.403], [2.344, 2.155, 13.56], [4.35, 5.27, 9.103], [6.373, 3.944, 7.493], [2.682, 8.512, 10.865], [0.784, 9.171, 7.862], [3.167, 4.187, 8.984], [2.427, 6.129, 13.628], [0.911, 5.668, 13.35], [6.188, 0.344, 5.964], [8.029, 0.079, 7.81], [1.421, 7.861, 8.547], [9.271, 2.276, 11.265], [2.064, 2.247, 7.735], [4.922, 0.519, 8.317], [6.361, 2.412, 12.063], [10.311, 8.581, 6.725], [8.949, 4.845, 6.476], [3.718, 6.763, 9.182], [2.431, 7.767, 13.451], [1.449, 10.18, 12.599], [8.581, 4.41, 9.321], [4.846, 1.145, 9.85], [1.906, 10.106, 7.178], [2.13, 1.106, 6.602], [10.208, 2.239, 15.392], [5.07, 1.144, 6.817], [5.334, 5.141, 7.834], [5.27, 10.228, 12.34], [3.916, 9.725, 13.007], [5.932, 2.16, 10.503], [7.986, 5.802, 9.867], [7.746, 10.481, 6.204], [3.649, 1.097, 6.018], [9.071, 6.394, 5.97], [5.149, 5.038, 10.489], [5.787, 3.827, 12.661], [9.815, 1.931, 7.703], [0.899, 1.515, 5.603], [6.444, 9.125, 12.549], [9.45, 4.824, 8.033], [9.256, 0.728, 8.642], [8.181, 7.773, 8.13], [7.981, 8.925, 5.764], [3.682, 5.504, 12.689], [7.95, 2.324, 12.251], [8.751, 1.072, 5.487], [2.552, 9.016, 12.418], [6.276, 7.816, 10.069], [1.084, 2.906, 10.02], [3.262, 8.89, 17.623], [7.022, 9.062, 23.084], [5.24, 7.761, 17.536], [8.772, 6.478, 21.985], [5.269, 1.227, 21.983], [3.549, 4.932, 19.29], [5.269, 6.476, 21.986], [1.096, 2.714, 16.222], [6.82, 5.033, 19.324], [8.684, 0.94, 19.857], [8.696, 1.951, 18.103], [3.621, 6.364, 17.852], [1.768, 10.357, 23.454], [0.068, 0.806, 17.994], [0.024, 5.07, 21.506], [1.835, 6.291, 19.886], [0.021, 9.065, 23.085], [1.769, 6.477, 21.99], [0.017, 10.319, 21.501], [1.81, 8.946, 19.712], [10.147, 3.318, 18.478], [3.518, 10.314, 21.499], [0.021, 3.813, 23.087], [7.021, 2.34, 21.695], [1.768, 2.663, 23.51], [5.187, 3.72, 19.364], [8.669, 7.416, 17.858], [3.445, 1.072, 17.824], [8.815, 5.952, 19.556], [8.772, 7.914, 23.512], [1.82, 0.982, 19.876], [5.269, 10.355, 23.456], [6.986, 10.002, 19.356], [0.021, 7.595, 21.695], [6.782, 6.285, 17.783], [9.694, 3.626, 14.735], [8.768, 10.356, 23.46], [3.514, 10.158, 19.324], [8.771, 1.227, 21.984], [3.521, 9.063, 23.083], [10.491, 9.899, 19.408], [1.77, 7.917, 23.513], [5.219, 0.956, 19.829], [7.249, 8.788, 17.633], [7.022, 10.313, 21.499], [3.519, 7.589, 21.698], [5.236, 8.956, 19.263], [8.733, 8.873, 19.622], [5.224, 6.169, 19.927], [5.215, 2.24, 17.972], [0.02, 2.347, 21.692], [1.638, 2.266, 18.287], [0.736, 5.817, 17.649], [7.021, 7.59, 21.696], [8.767, 5.105, 23.456], [1.892, 7.541, 18.234], [7.345, 3.465, 18.11], [0.058, 8.404, 17.889], [5.27, 2.663, 23.509], [3.516, 5.062, 21.503], [0.218, 4.969, 19.388], [6.853, 0.891, 17.839], [7.018, 5.064, 21.501], [3.519, 2.34, 21.696], [5.268, 5.104, 23.459], [3.519, 3.811, 23.086], [8.772, 2.664, 23.512], [1.767, 1.229, 21.981], [1.839, 3.739, 19.69], [5.27, 7.914, 23.51], [7.02, 3.811, 23.084], [1.77, 5.106, 23.466], [10.022, 6.272, 11.731], [7.102, 10.068, 15.82], [3.558, 9.786, 15.569], [2.67, 5.486, 15.098], [5.314, 8.509, 15.818], [0.161, 5.384, 15.52], [3.262, 3.56, 17.648], [7.34, 3.543, 15.548], [4.595, 8.804, 8.924], [9.103, 6.696, 16.087], [5.2, 2.659, 16.006], [1.481, 4.073, 11.752], [5.714, 1.168, 12.914], [3.216, 3.32, 15.426]]}, "structure_after_r2SCAN": {"cell_angstrom": [10.5, 10.5, 29.0], "elements": "Si O Si Si Si O O O O Si O O Si O O O O O Si O O Si O O Si Si O Si O Si O O O O Si O O Si O Si O O O Si Si O Si Si Si O Si O O O Si O O O O O O O O Si O O O O O Si O O O Hf Hf Hf Hf Hf Hf O Hf O Hf O O O O O Hf Hf O O O O Hf O O O Hf O O O O O Hf O O O O Hf Hf Hf Hf O O O O O O O O Hf O Hf O O O Hf O O O O Hf O O O O Hf O Hf O O Hf O Na Na Na O O Tb O Na Na O O Na O Tb", "tags": "11110110001110111110001100100110001001000111100100111100011001000011011112122121111121212221122221111212121121221211221111211221112211222222122211111111111111", "positions_angstrom": [[0.975, 1.0, 13.145], [8.64, 1.407, 16.048], [6.718, 7.806, 11.679], [2.199, 7.175, 9.848], [8.864, 7.868, 6.646], [-0.014, 1.752, 12.069], [1.362, 6.076, 10.539], [5.533, 2.681, 6.983], [7.373, 4.471, 6.343], [2.384, 2.802, 9.198], [-0.023, 0.684, 14.376], [9.21, 3.734, 10.65], [5.129, 5.207, 12.081], [10.433, 10.126, 8.874], [4.93, 10.255, 10.726], [8.766, 1.201, 10.078], [8.314, 7.869, 11.154], [3.394, 1.769, 9.979], [7.795, 7.349, 9.629], [9.747, 3.645, 5.694], [7.304, 3.575, 8.787], [9.928, 2.061, 6.074], [6.147, 6.475, 12.393], [2.192, 1.954, 13.564], [4.35, 5.27, 9.103], [6.373, 3.944, 7.493], [2.678, 8.388, 10.906], [0.784, 9.171, 7.862], [3.167, 4.187, 8.984], [2.379, 5.979, 13.655], [0.856, 5.562, 13.316], [6.188, 0.344, 5.964], [8.029, 0.079, 7.81], [1.421, 7.861, 8.547], [9.198, 2.212, 11.274], [2.064, 2.247, 7.735], [4.922, 0.519, 8.317], [6.305, 2.374, 12.075], [10.311, 8.581, 6.725], [8.949, 4.845, 6.476], [3.718, 6.763, 9.182], [2.38, 7.637, 13.51], [1.37, 10.004, 12.556], [8.592, 4.392, 9.33], [4.82, 1.122, 9.857], [1.906, 10.106, 7.178], [2.13, 1.106, 6.602], [9.999, 1.918, 15.341], [5.07, 1.144, 6.817], [5.334, 5.141, 7.834], [5.179, 10.193, 12.34], [3.86, 9.622, 13.022], [5.908, 2.126, 10.5], [8.031, 5.8, 9.876], [7.746, 10.481, 6.204], [3.649, 1.097, 6.018], [9.071, 6.394, 5.97], [5.153, 5.027, 10.48], [5.758, 3.802, 12.646], [9.815, 1.931, 7.703], [0.899, 1.515, 5.603], [6.386, 9.115, 12.537], [9.45, 4.824, 8.033], [9.256, 0.728, 8.642], [8.181, 7.773, 8.13], [7.981, 8.925, 5.764], [3.637, 5.458, 12.651], [7.89, 2.247, 12.256], [8.751, 1.072, 5.487], [2.508, 8.871, 12.459], [6.258, 7.788, 10.05], [1.064, 2.908, 9.99], [2.965, 8.265, 17.633], [6.732, 8.427, 23.057], [4.931, 7.118, 17.535], [8.482, 5.843, 21.958], [4.98, 0.591, 21.955], [3.264, 4.309, 19.302], [4.98, 5.841, 21.959], [0.872, 2.276, 16.22], [6.536, 4.419, 19.325], [8.414, 0.307, 19.807], [8.429, 1.329, 18.038], [3.318, 5.728, 17.848], [1.479, 9.722, 23.426], [-0.218, 0.188, 17.911], [-0.265, 4.434, 21.479], [1.532, 5.661, 19.863], [-0.268, 8.43, 23.058], [1.48, 5.841, 21.962], [-0.272, 9.684, 21.474], [1.512, 8.334, 19.709], [9.862, 2.686, 18.489], [3.229, 9.679, 21.471], [-0.268, 3.178, 23.06], [6.732, 1.704, 21.668], [1.479, 2.028, 23.483], [4.911, 3.11, 19.372], [8.364, 6.816, 17.861], [3.192, 0.449, 17.767], [8.522, 5.346, 19.54], [8.482, 7.279, 23.485], [1.52, 0.364, 19.824], [4.98, 9.72, 23.428], [6.696, 9.396, 19.323], [-0.268, 6.96, 21.667], [6.498, 5.618, 17.723], [9.578, 3.316, 14.643], [8.479, 9.72, 23.432], [3.226, 9.548, 19.299], [8.482, 0.592, 21.957], [3.232, 8.428, 23.056], [10.198, 9.304, 19.372], [1.481, 7.281, 23.486], [4.952, 0.343, 19.786], [6.924, 8.148, 17.622], [6.733, 9.678, 21.472], [3.23, 6.954, 21.67], [4.942, 8.346, 19.243], [8.445, 8.249, 19.576], [4.943, 5.567, 19.887], [4.957, 1.652, 17.966], [-0.269, 1.712, 21.665], [1.357, 1.668, 18.257], [0.42, 5.224, 17.614], [6.732, 6.954, 21.668], [8.478, 4.47, 23.429], [1.595, 6.935, 18.248], [7.081, 2.835, 18.168], [-0.23, 7.798, 17.867], [4.981, 2.028, 23.482], [3.227, 4.427, 21.476], [-0.084, 4.349, 19.364], [6.595, 0.267, 17.756], [6.729, 4.428, 21.474], [3.23, 1.705, 21.668], [4.979, 4.469, 23.432], [3.23, 3.176, 23.059], [8.483, 2.029, 23.485], [1.478, 0.593, 21.954], [1.54, 3.124, 19.664], [4.981, 7.279, 23.482], [6.731, 3.176, 23.057], [1.481, 4.471, 23.438], [10.016, 6.26, 11.709], [6.694, 9.395, 15.8], [3.269, 9.288, 15.702], [2.598, 5.221, 15.065], [4.959, 7.857, 15.808], [-0.035, 5.087, 15.432], [3.005, 2.944, 17.686], [7.122, 3.425, 15.835], [4.557, 8.792, 8.947], [8.786, 6.211, 16.026], [4.982, 2.25, 16.04], [1.416, 3.92, 11.822], [5.602, 1.142, 12.895], [3.029, 3.003, 15.484]]}, "notes_on_the_results": {"known_limit": "Where our DFT code holds a lanthanide's 4f shell in the core, it uses pslibrary's PAW files with an added f projector. That projector was set by agreement with VASP, so a repeat in VASP isn't wholly independent. "}, "run_times": ["melt and quench of 2 cells with the learned potential PET-MAD, 64 runs (158 atoms): 2,491 to 6,196 s each on 4 vCPUs (AMD EPYC, Intel Xeon).", "r²SCAN relaxation in our DFT code, 127 runs (158 atoms): 100 to 1,220 s each on 16 vCPUs (AMD EPYC, Intel Xeon).", "HSE06 single point in our DFT code, 4 runs (158 atoms): 748 to 918 s each on 16 vCPUs (Intel Xeon)."]}